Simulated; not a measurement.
{"formula": "Hf3Al2", "space_group": "P4_2/mnm", "property": "electric field gradients and quadrupole couplings", "method": {"name": "r²SCAN", "program": "dft", "known_error": "In our tests on 74 crystals, 83 quadrupole couplings of various elements lay typically 10% from the measured ones, and within 25% four times in five, though small ones can be far off."}, "notes": ["The gradients are for atoms at rest. Vzz is the tensor's principal value of largest size. A coupling is the size of eQVzz/h, for the isotope's tabulated quadrupole moment Q (Stone, IAEA, INDC(NDS)-0833, 2021). A site's number counts its element's sites in the structure's order.", "Spin–orbit coupling is left out, which can move the gradients at and beside Hf. In our tests it moved some heavy elements' by next to nothing, and Bi's in Bi₂Se₃ by over half."], "caution": "Some of these results are doubtful; see the notes after them.", "structure": {"cell": {"a": 7.545, "c": 6.878}, "sites": [["Hf", "4d", 0, 0.5, 0.25], ["Hf", "4f", 0.1545, 0.1545, 0], ["Hf", "4g", 0.2978, 0.7022, 0], ["Al", "8j", 0.3787, 0.3787, 0.2099]], "relaxed_in": "r²SCAN", "starting_structure": "a calculated one from the Materials Project"}, "values": {"sites": {"Hf1": {"Vzz_1e21_V_per_m2": -1.24, "asymmetry": 0.0, "isotope": "177Hf", "quadrupole_coupling_size_MHz": 101, "highest_NQR_line_MHz": 21.7}, "Hf2": {"Vzz_1e21_V_per_m2": -6.72, "asymmetry": 0.22, "isotope": "177Hf", "quadrupole_coupling_size_MHz": 547, "highest_NQR_line_MHz": 117}, "Hf3": {"Vzz_1e21_V_per_m2": -17.8, "asymmetry": 0.14, "isotope": "177Hf", "quadrupole_coupling_size_MHz": 1448, "highest_NQR_line_MHz": 310}, "Al": {"Vzz_1e21_V_per_m2": 1.28, "asymmetry": 0.03, "Vzz_axis": "towards a neighbouring Al", "isotope": "27Al", "quadrupole_coupling_size_MHz": 4.55, "highest_NQR_line_MHz": 1.36}}}, "ground_state": {"method": "r²SCAN", "program": "dft", "energy_above_hull_meV_per_atom": 37, "magnetic_order": "none"}, "notes_on_the_results": {"notes": ["Among the atoms of Al, Vzz lies along 4 different directions.", "By Löwdin's projections, Al's p orbital along the axis of Vzz holds 0.78 electrons, and the two across it 0.86 each on average. These counts move charge from anions to cations, so they compare only between sites with like neighbours, and to about 0.03 electron. In our tests an imbalance of under 0.2 electron followed the gradient poorly.", "At Hf1, Hf2 and Hf3, a coarser mesh of k-points may change the gradient by up to a quarter, or by 0.04 × 10²¹ V/m² where it is small."]}, "run_times": {"this_property": ["r²SCAN single point with electric field gradients, 2 runs (20 atoms): 24 s (250 k-points) and 36 s (490 k-points) on 16 vCPUs (AMD EPYC).", "r²SCAN single point (20 atoms, 250 k-points): 31 s on 16 vCPUs (AMD EPYC).", "Together these used 24 vCPU-minutes."]}}